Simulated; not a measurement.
{"formula": "Ca4AsPO", "space_group": "I4mm", "property": "point defect", "of": {"defect": "P on As's site"}, "method": {"name": "r²SCAN supercell at one k-point, searched from several starting structures in PBEsol, corrected for its size, and set against HSE06's band edges", "program": "VASP 6.6.1, with our DFT code for the band edges and the permittivity, and pydefect 0.10.1 for the correction"}, "notes": ["Charges from +2 to −2 were calculated, in a supercell of 49 atoms whose images lie 10.1 Å apart. There, at one mean-value k-point, away from Γ, VASP relaxed 15 defect structures with PBEsol, and then, with r²SCAN, the best at each charge that the defect held. A relaxation stops, often at its first step in the second functional, once it is predicted to gain under 4 meV more in the first or 8 meV in the second, and that gain is counted. One that runs out of steps may have up to 50 meV left. The size correction (after Kumagai and Oba) uses a static permittivity of 21 to 24 by axis.", "An electron that might trap itself beside it wasn't sought. Only the nearest neighbours are listed, so longer bonds may be left out.", "The remaining notes are on the crystal's structure and ground state.", "The gap in r²SCAN is typically 20 to 30% too narrow, by our tests."], "caution": "Some of these results are doubtful; see the notes after them.", "structure": {"cell": {"a": 4.508, "c": 15.245}, "sites": [["Ca", "2a", 0, 0, 0], ["Ca", "2a", 0, 0, 0.3455], ["Ca", "4b", 0, 0.5, 0.1679], ["As", "2a", 0, 0, 0.8071], ["P", "2a", 0, 0, 0.5342], ["O", "2a", 0, 0, 0.164]], "relaxed_in": "r²SCAN", "starting_structure": "a calculated one from the Alexandria database"}, "values": {"stable_charges": null, "transition_levels": null, "formation_energy_with_fermi_level_at_valence_band_top_eV": null, "formation_energy_with_fermi_level_in_mid_gap_eV": null}, "ground_state": {"method": "r²SCAN", "program": "our DFT code", "energy_above_hull_meV_per_atom": 1, "magnetic_order": "none"}, "notes_on_the_results": {"notes": ["The band edges are HSE06's, by our DFT code, 2.0 eV apart. Aligned by the mean electrostatic potential, HSE06's valence-band top lies 0.26 eV below r²SCAN's, and its conduction-band bottom 0.14 eV above r²SCAN's, whose gap is 1.63 eV with the supercell's settings. Unless it is said below, a deep level stays put while those edges move, so its depth changes by that edge's shift.", "The defect's levels aren't settled, since at a charge of +2 the whole cell rearranged. Started from the same rearrangement, the perfect supercell gains nothing that matters in PBEsol, so the rearrangement is the defect's own, and reaches too far for this cell.", "The study goes on without counting those runs of the defect, so none of the numbers below is settled. That leaves no calculated state at a charge of +2, though one there may be stable. It may lie far lower, so any formation energy below may be far too high, and any charge beyond those that were calculated is a guess. The states that are counted give no level in the gap.", "At a charge of 0, it has 9 Ca at 2.93 to 3.24 Å, where As had 9 Ca at 2.94 to 3.24 Å.", "Formation energy, not settled: 0.02 eV with the Fermi level in mid-gap (0.02 eV at the valence-band top and 0.02 eV at the conduction-band bottom), under the conditions of growth that favour the defect most, with chemical potentials, counted from the elements at 0 K, of −0.79 eV for P and −0.96 eV for As, in equilibrium with solid Ca₄As₂O from the Materials Project and solid Ca₄P₂O from the Materials Project.", "At a charge of +2 at least one starting structure didn't settle, or rearranged the whole cell, and is left out."], "on_the_method": {"known_error": "This sort of defect wasn't checked systematically, but donors' levels deeper than 0.1 eV were 0.4 eV from measured ones on average, and anion vacancies' 0.6 eV; formation energies were 0.5 eV off for Schottky and Frenkel pairs, nearly all in halides, and a like calculation of neutral oxygen vacancies was 0.8 eV off."}}, "run_times": {"this_property": ["Our DFT code, r²SCAN single point (7 atoms, 75 k-points): 5 s on 4 vCPUs (Intel Xeon).", "Our DFT code, HSE06 single point with band energies (7 atoms, 75 k-points, bands at 1 k-point): 16 s on 16 vCPUs (AMD EPYC).", "Our DFT code, r²SCAN single point with band energies (7 atoms, 147 k-points, bands at 4 k-points): 6 s on 4 vCPUs (Intel Xeon).", "Our DFT code, r²SCAN DFPT Γ-point phonons, permittivity and Born charges with their ground state (7 atoms, 100 k-points, 600-point k-mesh for the density and further k-points of its own for the field's response): 45 s on 16 vCPUs (Intel Xeon).", "pydefect, finite-size charge corrections, 13 runs: 1 to 3 s each on 4 vCPUs, summing to 26 s.", "Its runs, timed or not, include those on the perfect crystal, and any on an element, but not those behind its hull of competing phases."]}}